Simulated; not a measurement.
{"formula": "NaZnZr2F11", "space_group": "C2/m", "property": "Seebeck coefficient against doping and temperature", "of": {"carriers": "electrons"}, "method": {"name": "Boltzmann equation at a constant relaxation time, on HSE06's bands with spin–orbit coupling, as our own script fitted them to its levels and r²SCAN's", "program": "The DFT code and BoltzTraP2 26.3.1", "known_error": "In our only tests with gaps over 1 eV in r²SCAN, on three oxides and TiCoSb, whose gaps reach 2.2 eV, it fell short of all 14 measured coefficients, typically by a third."}, "notes": ["BoltzTraP2 interpolated the bands from 245 k-points that symmetry leaves distinct, and misses further points near the edges by about 1 meV.", "Each mass is that of one parabolic band with as many electrons and the same conductivity or Seebeck coefficient.", "While one sign of carrier conducts, the coefficient depends on how the relaxation time changes with energy, and not on its length. The second set of values has scattering in proportion to the density of states, which in doped crystals missed measurements by more, nearly always falling short, and sometimes had the wrong sign.", "Doping only moves the Fermi level in the static crystal's bands, which is crude at 10²¹ per cm³. Phonon drag and polarons are left out, and whether the crystal can be so doped or so heated isn't calculated.", "The remaining notes are on the crystal's structure and ground state.", "The gap of a halide in r²SCAN is typically 25 to 35% too narrow, by our tests."], "caution": "Some of these results are doubtful; see the notes after them.", "values": {"net_doping_per_cm3": [1e+18, 1e+19, 1e+20, 1e+21], "seebeck_coefficient_microvolt_per_K": {"300 K": [-783, -584, -385, -182], "600 K": [-800, -601, -402, -197], "900 K": [-802, -604, -405, -199]}, "seebeck_coefficient_with_scattering_by_density_of_states_microvolt_per_K": {"300 K": [-807, -609, -410, -210], "600 K": [-817, -618, -419, -213], "900 K": [-813, -614, -415, -208]}, "seebeck_coefficient_by_axis_microvolt_per_K": {"best conducting": {"300 K": [-784, -585, -386, -182], "600 K": [-800, -602, -403, -197], "900 K": [-802, -604, -405, -199]}, "second": {"300 K": [-702, -503, -304, -117], "600 K": [-767, -569, -370, -172], "900 K": [-802, -605, -407, -210]}, "third": {"300 K": [-717, -518, -319, -100], "600 K": [-755, -557, -358, -160], "900 K": [-821, -626, -430, -243]}}, "conductivity_over_relaxation_time_1e18_per_ohm_m_s": {"300 K": [0.0053, 0.053, 0.53, 5.2], "600 K": [0.0046, 0.046, 0.46, 4.4], "900 K": [0.0038, 0.038, 0.38, 3.6]}, "conductivity_over_relaxation_time_by_axis_1e18_per_ohm_m_s": {"best conducting": {"300 K": [0.016, 0.16, 1.6, 15], "600 K": [0.014, 0.14, 1.4, 13], "900 K": [0.011, 0.11, 1.1, 11]}, "second": {"300 K": [0.00011, 0.0011, 0.01, 0.076], "600 K": [5.9e-05, 0.00059, 0.0058, 0.05], "900 K": [4.5e-05, 0.00045, 0.0044, 0.041]}, "third": {"300 K": [0.0001, 0.001, 0.01, 0.073], "600 K": [5.4e-05, 0.00054, 0.0053, 0.044], "900 K": [4.1e-05, 0.00042, 0.0041, 0.037]}}, "fermi_level_above_the_conduction_band_bottom_eV": {"300 K": [-0.19, -0.12, -0.06, 0.0], "600 K": [-0.4, -0.28, -0.16, -0.03], "900 K": [-0.63, -0.45, -0.27, -0.08]}, "conductivity_mass_in_electron_masses": {"300 K": [5.3, 5.3, 5.3, 5.4], "600 K": [6.1, 6.1, 6.2, 6.4], "900 K": [7.4, 7.4, 7.5, 7.9]}, "seebeck_mass_in_electron_masses": {"300 K": [9.4, 9.4, 9.3, 8.2], "600 K": [5.4, 5.4, 5.3, 4.7], "900 K": [3.6, 3.6, 3.6, 3.2]}, "highest_power_factor_over_relaxation_time_1e10_W_per_m_K2_s": {"300 K": 17, "600 K": 17, "900 K": 14}, "doping_at_that_power_factor_per_cm3": {"300 K": 9e+20, "600 K": 1e+21, "900 K": 1e+21}, "seebeck_coefficient_at_that_power_factor_microvolt_per_K": {"300 K": -189, "600 K": -197, "900 K": -203}, "gap_of_these_bands_eV": 8.21}, "structure": {"cell": {"a": 9.111, "b": 6.712, "c": 7.77, "beta": 116.36}, "sites": [["Na", "2a", 0, 0, 0], ["Zn", "2c", 0, 0, 0.5], ["Zr", "4i", 0.4935, 0, 0.764], ["F", "2d", 0, 0.5, 0.5], ["F", "4g", 0, 0.3277, 0], ["F", "4i", 0.2456, 0, 0.6506], ["F", "4i", 0.2673, 0, 0.1068], ["F", "8j", 0.0171, 0.2043, 0.3133]], "relaxed_in": "r²SCAN", "starting_structure": "a measured one from the Crystallography Open Database"}, "ground_state": {"method": "r²SCAN", "program": "dft", "energy_above_hull_meV_per_atom": 4, "magnetic_order": "none"}, "notes_on_the_results": {"notes": ["The electrons are so heavy that they may hop rather than move in bands, which the calculation assumes.", "The bands are r²SCAN's, corrected by a fit to HSE06's own levels at 50 k-points. Near the edges the fit misses a point that is left out of it by about 7 meV, on average.", "The bands have a gap of 8.21 eV, against a gap of 6.41 eV in r²SCAN with spin–orbit coupling.", "Within 0.3 eV of their bottom, the conduction bands have minima at the zone-boundary point k = (1, 0, 0) (one valley). Here k is in the reciprocal axes of the conventional cell. Valleys with a barrier of under 15 meV between them count as one.", "The values without an axis are for grains of all orientations side by side. In so low a symmetry the axes are the conductivity's principal ones, which are found anew at each doping and temperature. It can conduct under 5% as well along the second and along the third as it does at best, so the coefficient there is of little use.", "The highest power factor is sought among the dopings of 10¹⁷ to 10²¹ per cm³ that give the coefficient the carriers' own sign, and leave the Fermi level within 0.5 eV of the gap. At 600 K it is still rising at one of those limits."]}, "run_times": {"this_property": ["r²SCAN+SOC single point with band energies, 4 runs (15 atoms, 48 k-points): from 11 s (bands at 8 k-points) to 35 s (bands at 113 k-points) on 16 vCPUs (AMD EPYC), summing to 96 s.", "Gaussian-process model of a hybrid's correction to the bands, 4 runs: 2 to 4 s each on 4 vCPUs (Intel Xeon), summing to 11 s.", "HSE06+SOC single point with band energies, 3 runs (15 atoms, 18 k-points, light settings): from 68 s (bands at 12 k-points) to 99 s (bands at 18 k-points) on 16 vCPUs (AMD EPYC), summing to 4.0 min.", "BoltzTraP2, band interpolation and Boltzmann transport (15 atoms, 20 bands, 245 irreducible k-points): 9 s on 4 vCPUs (Intel Xeon).", "BoltzTraP2, band interpolation and search for valleys (15 atoms, 20 bands, 245 irreducible k-points): 3 s on 4 vCPUs (Intel Xeon).", "Together these used 91 vCPU-minutes."]}}